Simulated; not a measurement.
{"formula": "Ra2In2O5", "space_group": "Ima2", "property": "point defect", "of": {"defect": "O vacancy", "site": ["O", "8c", 0.0064, 0.7459, 0.2497]}, "method": {"name": "DD-RSH-CAM supercell at one k-point, with the atoms held where r²SCAN left them after a search in PBEsol, and corrected for its size", "program": "VASP 6.6.1, with our DFT code for the band gap and the permittivities, and pydefect 0.10.1 for the correction", "known_error": "Seven anion vacancies' levels were 0.2 eV from measured ones on average."}, "notes": ["VASP then ran DD-RSH-CAM on three of the defect's structures and on the perfect cell, with the atoms held. Those are the states that were stable in r²SCAN or might become so, and the hybrid hasn't tested any other charge. The valence-band top is the perfect cell's highest level, moved by r²SCAN's step from its k-point to the true top, and the gap of 2.8 eV is DD-RSH-CAM's by our DFT code. These values leave out spin–orbit coupling, which hardly changes the ground state's gap. DD-RSH-CAM's share of exact exchange falls from 100% at short range to 23% at long range, which is the inverse of the crystal's electronic permittivity, and is half way between at 0.4 Å.", "In our tests on nine oxides of Zn, Cd or main-group metals, DD-RSH-CAM's gap was always wider than the measured one, by 0.7 eV on average. So this gap may be too wide, and levels may lie nearer one edge or both than is given.", "The remaining notes are on the crystal's structure and ground state.", "Nearly all the compounds of Ra from which the hull is built are copies of like elements' compounds, so a missing competing phase is likelier than usual.", "The gap of an oxide of Zn, Cd, In or tetravalent Sn in r²SCAN is often half the real one."], "caution": "Some of these results are doubtful; see the notes after them.", "structure": {"cell": {"a": 16.945, "b": 6.203, "c": 6.092}, "sites": [["Ra", "8c", 0.1112, 0.0101, 0], ["In", "4a", 0, 0, 0.4961], ["In", "4b", 0.25, 0.5599, 0.0163], ["O", "4b", 0.25, 0.6521, 0.3433], ["O", "8c", 0.0064, 0.7459, 0.2497], ["O", "8c", 0.1366, 0.0491, 0.4784]], "relaxed_in": "r²SCAN", "starting_structure": "a guess, made by putting other elements into another crystal's structure, with its cell estimated from like compounds, by learned potentials and a fit to DFT's volumes"}, "values": {"host_band_gap_eV": 2.84, "stable_charges": [2, 1, 0], "further_charges_may_be_stable": true, "transition_levels": [{"charges": "+2/+1", "above_valence_band_eV": null, "below_conduction_band_eV": null}, {"charges": "+1/0", "above_valence_band_eV": null, "below_conduction_band_eV": null}]}, "ground_state": {"method": "r²SCAN", "program": "our DFT code", "energy_above_hull_meV_per_atom": 10, "magnetic_order": "none"}, "notes_on_the_results": {"notes": ["Charges from +2 to 0 were calculated, in a supercell of 72 atoms whose images lie 9.5 Å apart. There, at one mean-value k-point, away from Γ, VASP relaxed eight defect structures with PBEsol, and then, with r²SCAN, the best at each charge that the defect held. A relaxation stops, often at its first step in the second functional, once it is predicted to gain under 4 meV more in the first or 8 meV in the second, and that gain is counted. One that runs out of steps may have up to 50 meV left. The size correction (after Kumagai and Oba) uses a static permittivity of 13.5 to 16.4 by axis. Of three sites it is on the one that is lowest at a charge of +2, by 0.55 and 1.13 eV in PBEsol. Its other charges were started only there, and on another site its levels may differ.", "A carrier that is widely spread in r²SCAN isn't shown to be localised in the hybrid. In so small a cell its exchange with itself and the size correction then make its level too deep, so that isn't settled.", "As the Fermi level rises through the gap, the defect's charge goes from +2 to +1, then 0. (+2/+1) isn't settled, and came out 2.59 eV above the valence-band top and 0.25 eV below the conduction-band bottom. (+1/0) isn't settled: at a charge of 0, a further electron may well be held like the one before it, but this method can't show by how much. It isn't known whether the defect can turn negative.", "Counting from the valence-band top, the study from r²SCAN's energies, in HSE06's gap of 1.9 eV, has (+2/+1) shallow, about 0.059 eV from the conduction-band bottom by a hydrogen-like model; (+1/0) shallow, about 0.015 eV from the conduction-band bottom by a hydrogen-like model. Not all of that study's levels are settled.", "At a charge of +2, its 2 nearest In (at first 2.18 Å away) move about 0.25 Å outwards. At a charge of +1, with one unpaired electron and 44% of the atoms' spin on two In and four O, its 2 nearest In (at first 2.18 Å away) move about 0.15 Å outwards.", "These further numbers aren't settled. By DD-RSH-CAM's own states, at +2, +1 and 0, (+1/0) lies 0.03 eV inside the conduction band."]}, "run_times": {"this_property": ["Our DFT code, r²SCAN DFPT permittivity and Born charges with their ground state (18 atoms, 75 k-points, 192-point k-mesh for the field's response in a reduced basis): 15 min on 16 vCPUs (Intel Xeon).", "Our DFT code, RPA@r²SCAN dielectric matrix at one q-point with its ground state (18 atoms, 4 k-points, 1,336 empty bands, 150 eV screening cutoff): 83 s on 16 vCPUs (Intel Xeon).", "Our DFT code, DD-RSH-CAM single point (18 atoms, 32 k-points): 5.2 min on 16 vCPUs (Intel Xeon).", "Our DFT code, DD-RSH-CAM's screened stand-in single point with band energies (18 atoms, 32 k-points, bands at 1 k-point): 2.9 min on 32 vCPUs (Intel Xeon).", "Our DFT code, r²SCAN single point (18 atoms, 32 k-points): 44 s on 4 vCPUs (Intel Xeon).", "Our DFT code, HSE06 single point with band energies (18 atoms, 32 k-points, bands at 1 k-point): 2.8 min on 32 vCPUs (Intel Xeon).", "Our DFT code, r²SCAN single point with band energies (18 atoms, 64 k-points, bands at 4 k-points): 84 s on 4 vCPUs (Intel Xeon).", "Our DFT code, r²SCAN DFPT Γ-point phonons, permittivity and Born charges with their ground state (18 atoms, 75 k-points, 192-point k-mesh for the field's response in a reduced basis): 44 min on 16 vCPUs (Intel Xeon).", "pydefect, finite-size charge corrections, 9 runs: 2 to 3 s each on 4 vCPUs, summing to 25 s.", "Its runs, timed or not, include those on the perfect crystal, and the semilocal search for the defect's structures."]}}